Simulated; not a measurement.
{"formula": "Y5PdCu4", "space_group": "P4/mmm", "property": "optical response and colour of a metal", "method": {"name": "r²SCAN", "program": "dft", "known_error": "In our tests on 21 metals, its reflectance near 633 nm missed the measured one by 4 percentage points in the median, but by 19 to 28 in copper, TiN and AuAl₂, and in an earlier test by 38 in VN."}, "notes": ["The spectrum is that of independent particles, without local fields or spin–orbit coupling. The free electrons' damping isn't calculated, but taken as 0.1 eV. The transitions between bands are smeared by 0.1 eV, and their lifetimes, which would smooth peaks and dips, are left out.", "A reflectance is a flat surface's at normal incidence, and the colour is that of its mirror reflection in daylight. They and ε are means over polarisations. The film is free-standing and has that mean ε, and the sunlight is AM1.5G. The sphere is far smaller than the wavelength, and a value for a range is a mean over photon energy.", "r²SCAN puts the filled d bands of Cu too high, so any transitions from them begin too low, in a true metal by some tenths of an eV.", "The lowest plasmon is taken as the first energy at which ε₁ rises through zero with an ε₂ under 2, or under 5 if that zero is sharp. The strongest peak of energy loss can lie far higher. Over 8 eV ε₁ often grazes zero, so the plasmon can be many eV wide, and another zero could have counted. Its energy hasn't been tested against measurement."], "structure": {"cell": {"a": 3.472, "c": 17.353}, "sites": [["Y", "1a", 0, 0, 0], ["Y", "2g", 0, 0, 0.1996], ["Y", "2g", 0, 0, 0.3988], ["Pd", "1d", 0.5, 0.5, 0.5], ["Cu", "2h", 0.5, 0.5, 0.0993], ["Cu", "2h", 0.5, 0.5, 0.2992]], "relaxed_in": "r²SCAN", "starting_structure": "a calculated one from the Alexandria database"}, "values": {"unscreened_plasma_energy_of_free_electrons_eV": 4.76, "least_unscreened_plasma_energy_over_polarisations_eV": 3.83, "polarisation_of_plasmon_and_onset": "across c", "lowest_plasmon_eV": 10.33, "interband_onset_eV": null, "reflectance_percent": {"450 nm": 33, "550 nm": 38, "633 nm": 53, "650 nm": 58}, "permittivity_at_633_nm": {"ε1": -4.1, "ε2": 5.8}, "interband_ε2": {"0.5 eV": 59, "0.75 eV": 49, "1 eV": 26, "1.25 eV": 15, "1.5 eV": 8.8, "2 eV": 5.6, "3 eV": 6.2, "5 eV": 8.8}, "plasmonic_quality_−ε1/ε2_at_633_nm": 0.7, "colour_CIELAB": {"L*": 70, "a*": 8, "b*": 10, "C*": 12}, "sunlight_absorbed_by_an_opaque_piece_percent": 38, "daylight_through_a_10_nm_film_percent": 53, "width_of_hyperbolic_range_eV": 0.0, "absorption_of_a_small_sphere_in_water_um2_per_um3": {"400 to 700 nm": 31, "700 to 1350 nm": 6.0}, "mean_interband_ε2_from_800_to_2500_nm": 29}, "ground_state": {"method": "r²SCAN", "program": "dft", "energy_above_hull_meV_per_atom": 30, "magnetic_order": "none"}, "notes_on_the_results": {"notes": ["The free electrons' plasma energy is 4.76 eV (5.2 across c and 3.8 along c). The plasmon is given for light polarised across c, where the crystal conducts best. That polarisation's ε₁ first rises through zero at 2.41 eV, but with an ε₂ of 6.7 that is too damped to count as a plasmon. The lowest zero that is sharp, or has little loss, is the plasmon at 10.33 eV.", "Up to 8 eV, the mean ε₂ of the transitions between bands has a local peak of 11 at 4.7 eV. For light polarised across c, the ε₂ of the transitions between bands is already over 1 at 0.3 eV, the lowest energy that is looked at, so no onset is given. A clear window, in which it stays under 1 just above the plasmon, is looked for only where the plasmon lies under 5 eV.", "Between 0.5 and 5 eV, a small sphere of it in water absorbs with its most prominent peak at 2.01 eV, where its cross-section for each volume is 37 μm² per μm³ and ε is −3.3 + 5.9i. By 5 eV that cross-section has risen further, to 59. The sphere's plasmon needs ε₁ near −3.5 and a small ε₂.", "From 2.42 eV to 2.56 eV, ε₁ is negative for one polarisation and positive for another. But to count as hyperbolic it has to be larger in size than ε₂ in both, and no such range is 0.05 eV wide. Within that stretch it comes nearest at 2.46 eV, where ε is 0.20 + 6.8i across c and −0.17 + 7.0i along c."]}, "run_times": {"this_property": ["r²SCAN single point with independent-particle optics (10 atoms, 324 k-points, 162-point k-mesh for the optics, 168 bands, k·p interpolation between the k-points): 1.8 min on 4 vCPUs (AMD EPYC)."]}}